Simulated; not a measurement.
{"material": "amorphous SiO₂/largely crystalline HfO₂ with an oxide layer of 75% Tc and 25% Ge", "family": "dipole layers between amorphous silica and largely crystalline hafnia", "design": {"dopant": "Ge", "codopant": "Tc", "share": 75}, "added_cations_1e14_per_cm2": {"Ge": 1.81, "Tc": 5.44}, "method": "Learned potentials made this structure. NEP89 quenched the two films, and PET-MAD relaxed them, and then, with every mass set to 25 u, melted the middle of the stack at 5000 K, held it at 3200 K for 4.5 ps, cooled it to 1400 K in 9 ps and then to 100 K, and relaxed it. r²SCAN at 500 eV (PAW, Γ point, dipole correction) then relaxed it for up to 12 steps, towards 0.12 eV/Å. Atoms tagged 0 stayed where the potentials put them, and those tagged 2 moved as one body. The undoped stacks' and crystalline oxides' values were calculated beforehand in the DFT code, with the same PAW files. A threshold shift is the vacuum step of a blank, which is the same stack with a layer of HfO₂, less this stack's. In trials with Tc alone, no chain of bonds joined the silica to the hafnia in 8 of 11 cells. The shift of such a cell is that of two separate faces with the oxide between them, and not of a bonded gate stack.", "check_against_measurements": "This method missed its check: for six elements, differences between mean shifts were 0.32 V off, where 0.25 was allowed and predicting no change gives 0.44. That supports a large change's direction, and not its size. The other quantities are unchecked. No measured shift was compared for Ge. No measured shift was compared for Tc.", "limits": "There is no silicon channel, gate metal or fixed charge, and the layer was put at the interface by hand. The potentials have no explicit long-range electrostatics. PET-MAD's energies favour large dipoles more than r²SCAN's do, so it probably exaggerates differences between layers. The slab's free faces can set its gap. The melt's height is fixed by an assumed volume for each oxide, which the added thickness mostly repeats.", "note": "This is one small glass. Its step scatters from glass to glass by 0.6 to 1.2 V, depending on the layer, so only the mean of many is a prediction. A state's shares are as the DFT code divides it among the atoms, and another division would give other shares.", "zero_of_the_shifts": "The blank only adds HfO₂ to HfO₂, which should shift nothing, yet its vacuum step lies 0.26 ± 0.05 V from that of the stack with no layer, for an unknown cause. So the zero of these shifts is unsure by about that much, and those from the blank were mostly more negative than the measured ones.", "left_out_of_the_mean_because": "the gap was under 0.2 eV", "r2SCAN": {"vacuum_step_hafnia_less_silica_eV": -2.392, "slab_gap_eV": 0.126, "highest_filled_state_shares": {"O": 0.96, "Si": 0.02, "Hf": 0.0, "Tc": 0.0, "Ge": 0.01}, "lowest_empty_state_shares": {"O": 0.45, "Si": 0.0, "Hf": 0.04, "Tc": 0.51, "Ge": 0.0}, "threshold_shift_V": 0.833, "largest_force_left_eV_per_angstrom": 0.572, "dopants": {"Ge": {"effective_coordination_number": 3.97, "oxygen_bond_angstrom": 1.749, "share_of_its_oxygens_on_Si": 0.75, "share_of_its_oxygens_on_Hf": 0.25}, "Tc": {"effective_coordination_number": 4.19, "oxygen_bond_angstrom": 1.736, "share_of_its_oxygens_on_Si": 0.0, "share_of_its_oxygens_on_Hf": 0.62}}, "Si_O_Si_bridges": 45, "oxygens_on_one_Si": 6, "O_O_bonds": 0}, "structure_from_the_learned_potentials": {"cell_angstrom": [10.5, 10.5, 32.0], "elements": "O O Si O O O O Si Si O O Si O O O Si O O Si Si Si O O Si O O O Si O O Si Si O O O O O Si Si O O O Si Si O O Si O O Si O O O O O O O O O Si O Si Si O O O O Si Si O O Si O Hf O Hf O Hf Hf O O Hf Hf O O O O Hf O O O O O O O Hf O Hf O Hf O Hf O O Hf O O Hf O O O Hf O Hf O O O O O Hf O O O Hf O O O O Hf Hf O Hf Hf Hf O O O Hf O O O O O Hf O O O O O O O O Tc Ge Ge O Tc Tc O Tc O O O O O O O O Tc O O O O Tc O O O", "tags": "011101000101001110010010000011001100010010101110111010100001101011110111112211121121222211222112111112122111222222221111121112121221121222211222111111111111111111111111111111111", "positions_angstrom": [[2.293, 9.936, 7.35], [7.624, 0.603, 10.359], [6.664, 6.413, 12.753], [4.437, 9.284, 12.684], [10.026, 10.475, 7.556], [9.597, 6.016, 12.068], [7.614, 9.796, 6.247], [3.198, 8.731, 6.756], [0.568, 2.601, 8.824], [9.18, 8.792, 16.477], [9.346, 1.275, 5.459], [3.775, 10.475, 11.812], [1.461, 1.271, 8.831], [9.196, 4.045, 5.59], [5.93, 2.777, 11.741], [7.058, 6.13, 9.827], [7.905, 7.228, 13.469], [6.15, 9.936, 8.402], [1.002, 10.329, 8.25], [7.236, 3.727, 11.639], [3.392, 6.002, 7.632], [3.493, 7.612, 7.909], [7.094, 4.84, 12.818], [0.441, 7.893, 5.956], [5.853, 1.203, 6.441], [0.282, 7.858, 7.597], [1.754, 5.787, 7.699], [6.083, 5.442, 6.898], [8.436, 7.048, 9.91], [4.831, 0.175, 10.542], [0.398, 6.431, 8.408], [9.341, 2.633, 6.379], [7.329, 4.559, 10.217], [3.645, 2.946, 10.51], [2.081, 8.043, 5.684], [0.166, 2.857, 7.281], [4.703, 9.292, 6.274], [2.922, 4.209, 9.838], [6.062, 10.117, 6.786], [10.09, 9.16, 5.375], [3.979, 4.139, 12.86], [6.029, 2.026, 8.901], [2.82, 5.27, 12.586], [9.2, 10.286, 6.15], [0.83, 9.426, 9.554], [1.42, 3.806, 9.411], [0.633, 9.8, 11.108], [9.614, 5.577, 7.812], [10.132, 0.553, 11.408], [4.342, 2.819, 11.975], [9.682, 2.334, 9.614], [6.267, 6.156, 8.341], [5.452, 6.794, 13.714], [4.55, 5.86, 6.431], [2.174, 10.086, 11.621], [10.116, 6.56, 5.444], [7.469, 5.895, 6.125], [5.995, 3.833, 6.902], [8.076, 2.392, 7.359], [6.143, 0.551, 9.624], [3.674, 8.294, 15.282], [9.087, 5.544, 6.235], [8.949, 1.498, 10.792], [3.85, 4.76, 8.602], [10.242, 8.499, 11.573], [2.714, 5.337, 10.971], [6.273, 6.717, 11.171], [9.762, 7.101, 10.893], [6.465, 2.39, 7.384], [8.454, 2.676, 11.806], [0.48, 6.574, 9.966], [9.348, 6.514, 13.612], [0.218, 5.163, 20.867], [8.076, 0.871, 22.506], [4.631, 0.604, 24.616], [8.123, 1.866, 26.195], [9.883, 9.998, 22.987], [1.171, 6.086, 22.504], [9.888, 8.754, 21.335], [6.369, 3.017, 26.624], [4.873, 6.014, 17.071], [6.369, 8.737, 21.26], [9.869, 4.451, 25.093], [6.358, 7.224, 22.698], [4.631, 5.854, 24.61], [9.876, 0.575, 26.569], [1.12, 0.609, 24.611], [4.625, 7.113, 26.192], [1.891, 5.978, 16.059], [7.62, 5.54, 16.78], [9.879, 8.266, 26.622], [8.127, 8.582, 24.809], [4.628, 8.58, 24.804], [1.391, 8.639, 17.137], [6.44, 4.705, 22.946], [4.624, 1.866, 26.195], [6.385, 9.968, 22.93], [4.552, 6.068, 22.431], [6.527, 9.514, 19.207], [6.391, 3.627, 21.209], [8.178, 2.389, 21.009], [1.121, 1.866, 26.194], [2.613, 6.592, 18.705], [1.12, 3.333, 24.802], [1.122, 7.117, 26.189], [2.864, 9.968, 22.995], [4.041, 8.886, 17.995], [3.215, 7.226, 16.909], [6.38, 0.576, 26.567], [4.623, 3.328, 24.8], [2.873, 5.824, 26.554], [9.876, 9.703, 25.095], [8.119, 5.859, 24.612], [2.872, 4.447, 25.09], [8.121, 3.332, 24.804], [1.115, 5.857, 24.609], [10.371, 2.663, 15.462], [9.886, 9.189, 19.128], [8.213, 4.761, 21.024], [1.105, 5.502, 19.097], [2.833, 7.329, 22.742], [2.873, 8.264, 26.62], [2.823, 1.932, 22.219], [4.541, 0.924, 22.444], [9.883, 4.583, 22.975], [6.374, 5.824, 26.568], [6.741, 6.929, 18.916], [6.373, 8.266, 26.625], [2.885, 8.707, 21.306], [6.379, 9.699, 25.098], [8.131, 0.608, 24.613], [1.218, 0.847, 22.534], [8.126, 6.222, 22.507], [6.372, 4.451, 25.094], [0.686, 3.992, 17.839], [9.871, 3.018, 26.622], [2.873, 0.574, 26.562], [8.125, 7.114, 26.196], [2.872, 3.015, 26.62], [6.286, 2.015, 22.554], [1.156, 7.484, 20.827], [1.126, 8.583, 24.798], [9.87, 5.825, 26.564], [2.876, 9.699, 25.095], [6.502, 4.189, 18.91], [4.844, 4.829, 20.916], [4.913, 2.23, 20.486], [0.201, 2.772, 20.268], [2.402, 4.106, 20.071], [8.17, 7.612, 21.008], [0.306, 1.101, 17.656], [6.361, 9.308, 16.447], [10.234, 2.607, 17.135], [0.852, 5.772, 14.708], [4.111, 7.904, 13.68], [1.16, 10.028, 21.056], [5.534, 9.812, 17.815], [9.67, 3.486, 21.366], [9.944, 2.043, 22.629], [3.522, 2.885, 19.526], [9.924, 7.249, 22.794], [3.825, 1.412, 12.591], [8.19, 10.06, 21.09], [5.209, 0.959, 17.679], [4.047, 3.451, 18.046], [2.924, 6.828, 13.002], [4.598, 7.594, 20.956], [8.616, 2.75, 17.59], [6.404, 5.614, 17.925], [1.551, 4.758, 13.456], [0.186, 7.348, 14.108], [10.149, 6.666, 18.063], [2.604, 1.526, 19.199], [10.271, 8.375, 17.666], [4.536, 10.058, 21.023], [9.617, 5.265, 14.666], [2.81, 4.855, 22.959]]}, "structure_after_r2SCAN": {"cell_angstrom": [10.5, 10.5, 32.0], "elements": "O O Si O O O O Si Si O O Si O O O Si O O Si Si Si O O Si O O O Si O O Si Si O O O O O Si Si O O O Si Si O O Si O O Si O O O O O O O O O Si O Si Si O O O O Si Si O O Si O Hf O Hf O Hf Hf O O Hf Hf O O O O Hf O O O O O O O Hf O Hf O Hf O Hf O O Hf O O Hf O O O Hf O Hf O O O O O Hf O O O Hf O O O O Hf Hf O Hf Hf Hf O O O Hf O O O O O Hf O O O O O O O O Tc Ge Ge O Tc Tc O Tc O O O O O O O O Tc O O O O Tc O O O", "tags": "011101000101001110010010000011001100010010101110111010100001101011110111112211121121222211222112111112122111222222221111121112121221121222211222111111111111111111111111111111111", "positions_angstrom": [[2.293, 9.936, 7.35], [7.622, 0.613, 10.362], [6.596, 6.419, 12.747], [4.366, 9.286, 12.772], [10.026, 10.475, 7.556], [9.535, 6.03, 12.052], [7.614, 9.796, 6.247], [3.198, 8.731, 6.756], [0.568, 2.601, 8.824], [8.87, 8.638, 16.604], [9.346, 1.275, 5.459], [3.762, 10.463, 11.828], [1.461, 1.271, 8.831], [9.196, 4.045, 5.59], [5.908, 2.789, 11.755], [7.032, 6.138, 9.829], [7.83, 7.246, 13.46], [6.15, 9.936, 8.402], [1.002, 10.329, 8.25], [7.215, 3.737, 11.644], [3.392, 6.002, 7.632], [3.493, 7.612, 7.909], [7.05, 4.853, 12.822], [0.441, 7.893, 5.956], [5.853, 1.203, 6.441], [0.282, 7.858, 7.597], [1.754, 5.787, 7.699], [6.083, 5.442, 6.898], [8.397, 7.071, 9.909], [4.851, 0.148, 10.579], [0.398, 6.431, 8.408], [9.341, 2.633, 6.379], [7.308, 4.571, 10.228], [3.632, 2.948, 10.519], [2.081, 8.043, 5.684], [0.166, 2.857, 7.281], [4.703, 9.292, 6.274], [2.917, 4.211, 9.835], [6.062, 10.117, 6.786], [10.09, 9.16, 5.375], [3.926, 4.121, 12.879], [6.029, 2.026, 8.901], [2.775, 5.25, 12.582], [9.2, 10.286, 6.15], [0.827, 9.429, 9.557], [1.416, 3.807, 9.417], [0.619, 9.804, 11.106], [9.614, 5.577, 7.812], [10.118, 0.555, 11.416], [4.322, 2.816, 11.983], [9.686, 2.337, 9.622], [6.267, 6.156, 8.341], [5.386, 6.789, 13.726], [4.55, 5.86, 6.431], [2.162, 10.084, 11.624], [10.116, 6.56, 5.444], [7.469, 5.895, 6.125], [5.995, 3.833, 6.902], [8.076, 2.392, 7.359], [6.143, 0.549, 9.626], [3.55, 8.194, 15.345], [9.087, 5.544, 6.235], [8.943, 1.51, 10.797], [3.85, 4.76, 8.602], [10.224, 8.502, 11.564], [2.72, 5.348, 10.968], [6.221, 6.718, 11.165], [9.731, 7.113, 10.876], [6.465, 2.39, 7.384], [8.438, 2.69, 11.808], [0.455, 6.57, 9.969], [9.265, 6.523, 13.59], [0.152, 5.554, 20.966], [7.724, 1.419, 22.604], [4.316, 1.233, 24.737], [7.808, 2.495, 26.316], [9.533, 10.654, 23.065], [0.894, 6.713, 22.61], [9.578, 9.31, 21.423], [6.054, 3.646, 26.745], [4.62, 6.263, 17.352], [6.036, 9.291, 21.402], [9.554, 5.081, 25.214], [6.025, 7.844, 22.863], [4.316, 6.483, 24.732], [9.561, 1.205, 26.69], [0.805, 1.238, 24.733], [4.31, 7.743, 26.313], [1.741, 5.987, 16.044], [7.063, 5.174, 16.464], [9.564, 8.896, 26.743], [7.812, 9.211, 24.93], [4.313, 9.21, 24.925], [1.05, 8.582, 17.273], [6.178, 5.309, 23.029], [4.309, 2.495, 26.316], [6.106, 10.6, 23.068], [4.237, 6.642, 22.559], [6.18, 9.451, 19.282], [6.013, 4.208, 21.251], [7.85, 3.008, 21.202], [0.806, 2.496, 26.315], [2.169, 6.474, 18.722], [0.805, 3.962, 24.924], [0.807, 7.746, 26.31], [2.546, 10.551, 23.113], [3.697, 9.069, 18.025], [2.855, 7.323, 16.993], [6.065, 1.205, 26.688], [4.308, 3.957, 24.921], [2.558, 6.453, 26.676], [9.561, 10.333, 25.217], [7.804, 6.489, 24.733], [2.557, 5.076, 25.211], [7.806, 3.962, 24.926], [0.8, 6.486, 24.73], [10.262, 2.396, 15.167], [9.564, 9.275, 19.21], [7.958, 5.358, 21.072], [0.806, 5.203, 19.012], [2.558, 7.928, 22.905], [2.558, 8.893, 26.742], [2.543, 2.502, 22.34], [4.236, 1.498, 22.578], [9.526, 5.227, 23.041], [6.059, 6.453, 26.689], [7.072, 7.075, 18.399], [6.058, 8.895, 26.747], [2.583, 9.274, 21.441], [6.064, 10.328, 25.219], [7.816, 1.238, 24.735], [0.962, 1.398, 22.643], [7.779, 6.807, 22.633], [6.057, 5.08, 25.216], [0.386, 3.911, 17.51], [9.556, 3.647, 26.743], [2.558, 1.204, 26.684], [7.81, 7.743, 26.317], [2.557, 3.645, 26.741], [5.915, 2.625, 22.621], [0.855, 8.146, 21.066], [0.81, 9.213, 24.919], [9.555, 6.454, 26.686], [2.561, 10.329, 25.216], [6.265, 4.517, 19.08], [4.494, 5.381, 21.065], [4.686, 2.664, 20.393], [-0.419, 3.463, 20.023], [2.235, 3.89, 19.799], [7.823, 8.161, 21.136], [0.017, 1.026, 17.518], [6.039, 9.401, 16.505], [9.981, 2.476, 16.82], [0.771, 5.775, 14.64], [4.032, 7.878, 13.724], [0.834, 10.658, 21.136], [5.244, 9.896, 17.889], [9.342, 4.118, 21.454], [9.789, 2.746, 22.599], [3.409, 2.776, 19.157], [9.598, 7.838, 22.886], [3.814, 1.405, 12.597], [7.822, 10.656, 21.148], [5.069, 1.074, 17.866], [3.869, 3.405, 17.676], [2.851, 6.8, 13.044], [4.27, 8.127, 21.066], [8.329, 2.63, 17.117], [6.25, 5.73, 17.81], [1.483, 4.735, 13.426], [0.103, 7.36, 14.087], [9.867, 6.613, 18.268], [2.616, 1.31, 18.973], [9.938, 8.308, 17.832], [4.274, 10.602, 21.173], [9.538, 5.266, 14.644], [2.486, 5.454, 23.078]]}, "run_times": ["melt and quench of 2 cells with the learned potential PET-MAD, 64 runs (177 atoms): 2,318 to 9,558 s each on 4 vCPUs (AMD EPYC, Intel Xeon).", "r²SCAN relaxation, 124 runs (177 atoms): 171 to 2,116 s each on 16 vCPUs (AMD EPYC, Intel Xeon).", "HSE06 single point, 3 runs (177 atoms): 938 to 993 s each on 16 vCPUs (AMD EPYC)."]}